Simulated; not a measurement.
{"formula": "SrNiGeN", "space_group": "P4/nmm", "property": "electric field gradients and quadrupole couplings", "method": {"name": "r²SCAN", "program": "our DFT code", "known_error": "In our tests on 74 crystals, 83 quadrupole couplings of various elements lay typically 10% from the measured ones, and within 25% four times in five, though small ones can be far off."}, "notes": ["The gradients are for atoms at rest. Vzz is the tensor's principal value of largest size. A coupling is the size of eQVzz/h, for the isotope's tabulated quadrupole moment Q (Stone, IAEA, INDC(NDS)-0833, 2021).", "The gradient at Ni is less sure than the known error says. In our repeats of gradients over 0.3 × 10²¹ V/m² that passed our other checks, our DFT code's and VASP's sizes differed by over a quarter at 17 of 48 sites of Ni and 12 of 44 of Ir, against 4% of all others."], "caution": "Some of these results are doubtful; see the notes after them.", "structure": {"origin_choice": 2, "cell": {"a": 3.791, "c": 9.059}, "sites": [["Sr", "2c", 0.25, 0.25, 0.359], ["Ni", "2a", 0.75, 0.25, 0], ["Ge", "2c", 0.25, 0.25, 0.8437], ["N", "2c", 0.25, 0.25, 0.6437]], "relaxed_in": "r²SCAN", "starting_structure": "a calculated one from the Alexandria database"}, "values": {"sites": {"Sr": {"Vzz_1e21_V_per_m2": 5.69, "asymmetry": 0.0, "isotope": "87Sr", "quadrupole_coupling_size_MHz": 41.9, "highest_NQR_line_MHz": 6.99}, "Ni": {"Vzz_1e21_V_per_m2": -2.09, "asymmetry": 0.0, "isotope": "61Ni", "quadrupole_coupling_size_MHz": 8.19, "highest_NQR_line_MHz": 4.1}, "Ge": {"Vzz_1e21_V_per_m2": -11.6, "asymmetry": 0.0, "isotope": "73Ge", "quadrupole_coupling_size_MHz": 55.0, "highest_NQR_line_MHz": 9.17}, "N": {"Vzz_1e21_V_per_m2": 2.25, "asymmetry": 0.0, "Vzz_axis": "along c (towards a neighbouring Ge)", "isotope": "14N", "quadrupole_coupling_size_MHz": 1.11, "highest_NQR_line_MHz": 0.834}}}, "ground_state": {"method": "r²SCAN", "program": "our DFT code", "energy_above_hull_meV_per_atom": 0, "magnetic_order": "none"}, "notes_on_the_results": {"notes": ["By Löwdin's projections, N's p orbital along the axis of Vzz holds 1.32 electrons, and the two across it 1.44 each on average. These counts move charge from anions to cations, so they compare only between sites with like neighbours, and to about 0.03 electron. In our tests an imbalance of under 0.2 electron followed the gradient poorly.", "At Sr, Ni and Ge, a coarser mesh of k-points may change the gradient by up to a quarter, or by 0.04 × 10²¹ V/m² where it is small."]}, "run_times": {"this_property": ["Our DFT code, r²SCAN single point with electric field gradients (8 atoms, 2,904 k-points): 13 s on 16 vCPUs (AMD EPYC).", "Our DFT code, r²SCAN single point with electric field gradients (8 atoms, 1,440 k-points): 13 s on 4 vCPUs (AMD EPYC).", "Our DFT code, r²SCAN single point (8 atoms, 648 k-points): 22 s on 4 vCPUs (AMD EPYC).", "Together these used 5.8 vCPU-minutes."]}}